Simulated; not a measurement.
{"title": "On LaCl₃(10-10), one La atom takes 1 tfac in exchange for the surface's halide", "sort": "ligand exchange", "process": "A model of a step in thermal atomic layer etching. Materials and reagents are varied systematically, so this pair needn't be a known or workable etch.", "surface": "LaCl₃(10-10). The reacting atom is one of the top La atoms, chosen for its low coordination. It starts with 8 Cl as neighbours, of which no Cl is terminal.", "notation": "Each energy is that of its equation's right side less the left, so it's negative where energy is released. What isn't in square brackets is a gas. tfac is trifluoroacetylacetonate.", "series": [{"series": "On chlorides, heavier halides and chlorinated surfaces, a metal atom takes 1 tfac in exchange for the surface's halide", "what_changes": "the surface", "here": "LaCl₃(10-10)"}, {"series": "On LaCl₃(10-10), one La atom takes 1 of an anionic ligand in exchange for the surface's halide", "what_changes": "the ligand", "here": "tfac"}, {"series": "On LaCl₃(10-10), one La atom takes one tfac after another", "what_changes": "their number", "here": 1}], "method": {"slab": "The slab was cut from the crystal, at r²SCAN+rVV10's lattice, as a stoichiometric and nonpolar one whose ending the learned potential PET-MAD chose. Both its sides were relaxed in r²SCAN+rVV10 before its lowest atoms were held. For this record DFT relaxed all but the 24 held atoms of the slab's 96 (La₂₄Cl₇₂), in a periodic cell of 14.92 by 15.09 Å at 60° (1.96 nm²) that is 32.5 Å high.", "dft": "Plane-wave PAW DFT in our DFT code, with a cutoff of 570 eV (around which the plane waves fade out), the Γ point alone, Gaussian smearing of 0.02 eV and a dipole correction. Each gas is one molecule in a box, at the same cutoff. Structures were converged on r²SCAN+rVV10's own forces, to 0.03 eV/Å unless a doubt says otherwise, by our optimiser, in which a learned potential only chooses the next point. Each energy is then a single point with a search for lower electronic states, magnetic ones included. The values in HSE06-D3(BJ), rev-vdW-DF2, RPBE and ωB97M-V are such single points on r²SCAN+rVV10's structures, and not those methods' own minima or saddles. RPBE has no dispersion term, so can put a state that dispersion binds, as it does a large adsorbed molecule, far too high.", "search": "Each changed surface was searched with the potential PET-MAD-S 1.6, learned from r²SCAN without spin, with D3(BJ) added, in 144 to 480 relaxations from random starts, short hot dynamics, ligands placed anew and hops of anions. Only forms in which every ligand is whole and bonded to the reacting atom, and no other metal atom has moved by over 1.6 Å, were counted. Those counts include a deeper search, from new starts and with more moves of anions, for the surface without its La atom and 3 Cl. The vacancy was also searched without the limit on moves, which gained 0.1 eV at most. Molecules' shapes and spins were searched with the learned potential OrbMol-v2. DFT relaxed the lowest one or few of each, and its own lowest is given. A lower form may exist.", "crystal": "The bulk crystal is LaCl₃ in the space group P6_3/m, relaxed in r²SCAN+rVV10, with a 4×4×5 mesh of k-points."}, "known_errors": ["This sort missed our check against the temperatures at which chlorosilanes and TiCl₄ begin to etch fluoride powders, which tests only an order. Over 17 cases, the energy of an atom's whole removal from one flat face in r²SCAN+rVV10 put 28 of 38 like pairs (74%) in the measured order, where the mark was 75% and chance gives 50%. Those cases rest on seven slabs, and no other ligand or sort of surface was tested.", "A search with twice the effort and another seed led DFT to a form of one of the changed surfaces over 0.1 eV lower in 11 of 46 repeated cases (by up to 1.33 eV). Those repeats were made without any deeper search. On halides, slabs with 1.5 to 2.1 times the atoms changed 12 cases' energies by 0.076 eV on average (2.1% of their mean size), and by at most 0.22. VASP, on the same structures and where it found the same total moments, changed 26 cases' energies by 0.035 eV on average (1.3% of their mean size), and by at most 0.18. A finer k-mesh changed 24 cases' energies by 0.007 eV on average (0.2% of their mean size), and by at most 0.08.", "With two or more ligands on the atom, one search alone can miss a far lower form. ", "Molecules and crystals passed our check of the changes between like cases, against measured or tabulated enthalpies, which include the vibrations that these energies lack. r²SCAN+rVV10's mean errors, with their shares of the enthalpies' mean size, were 0.17 eV (5%) for 19 sublimations of halides, 0.10 eV (9%) for 13 gaseous dimers and adducts, 0.31 eV (33%) for 9 gas reactions that each exchange two to four F for Cl (half of it from InF₃ alone) and 0.33 eV (35%) for 4 reactions that form gaseous acetylacetonates. In the first two groups its values mostly lie above the enthalpies. On r²SCAN+rVV10's structures the four shares were 4, 8, 50 and 52% in HSE06-D3(BJ); 11, 10, 39 and 46% in rev-vdW-DF2; 43, 42, 41 and 53% in RPBE; 4, 5, 35 and 24% in ωB97M-V.", "Energies are electronic ones, extrapolated to no smearing, with no zero-point, thermal or entropy terms and no spin–orbit coupling. They hold for this slab and coverage, and the slab's size wasn't varied for this case.", "These are differences between minima. No barrier was calculated, nor any decomposition of the ligands, and each gas is the one written molecule, though some would condense or form larger ones."], "values": [{"quantity": "energy to take up the last ligand from its acid", "definition": "[the starting surface] + Htfac → [the surface with 1 tfac on its La atom and 1 Cl fewer] + HCl", "eV": {"r²SCAN+rVV10": -0.17, "HSE06-D3(BJ)": -0.16, "rev-vdW-DF2": -0.13, "RPBE": 0.3, "ωB97M-V": -0.22}, "agreement": "The 4 methods with dispersion agree on the sign, and span 0.09 eV, or 53% of r²SCAN+rVV10's value. RPBE, without dispersion, has the opposite sign to r²SCAN+rVV10."}, {"quantity": "energy for the atom to leave with its ligands", "definition": "[the surface with 1 tfac on its La atom and 1 Cl fewer] → [the surface without its La atom and 3 Cl] + LaCl₂(tfac)", "eV": {"r²SCAN+rVV10": 4.55, "HSE06-D3(BJ)": 4.7, "rev-vdW-DF2": 4.1, "RPBE": 1.52, "ωB97M-V": 4.98}, "agreement": "The 4 methods with dispersion agree on the sign, and span 0.88 eV, or 19% of r²SCAN+rVV10's value. RPBE, without dispersion, has the same sign as r²SCAN+rVV10."}, {"quantity": "energy for the atom to leave as its plain halide", "definition": "[the starting surface] → [the surface without its La atom and 3 Cl] + LaCl₃", "eV": {"r²SCAN+rVV10": 4.93, "HSE06-D3(BJ)": 5.1, "rev-vdW-DF2": 4.51, "RPBE": 2.21, "ωB97M-V": 5.44}, "agreement": "The 4 methods with dispersion agree on the sign, and span 0.93 eV, or 19% of r²SCAN+rVV10's value. RPBE, without dispersion, has the same sign as r²SCAN+rVV10."}, {"quantity": "energy of the whole removal from this site", "definition": "[the starting surface] + Htfac → [the surface without its La atom and 3 Cl] + LaCl₂(tfac) + HCl", "eV": {"r²SCAN+rVV10": 4.39, "HSE06-D3(BJ)": 4.54, "rev-vdW-DF2": 3.97, "RPBE": 1.82, "ωB97M-V": 4.76}, "agreement": "The 4 methods with dispersion agree on the sign, and span 0.79 eV, or 18% of r²SCAN+rVV10's value. RPBE, without dispersion, has the same sign as r²SCAN+rVV10."}, {"quantity": "energy of the whole removal from the bulk crystal", "definition": "[one La atom's share of the bulk crystal] + Htfac → LaCl₂(tfac) + HCl", "eV": {"r²SCAN+rVV10": 2.95, "HSE06-D3(BJ)": 3.1, "rev-vdW-DF2": 2.65, "RPBE": 1.11, "ωB97M-V": 3.12}, "agreement": "The 4 methods with dispersion agree on the sign, and span 0.47 eV, or 16% of r²SCAN+rVV10's value. RPBE, without dispersion, has the same sign as r²SCAN+rVV10."}], "states": {"about": "All of these are r²SCAN+rVV10's, unless a key names another method. An atom's number is its place in the cell, and a bonded neighbour is any atom within about 1.3 times the sum of the covalent radii. A slab's gap and edges are those of the whole thin slab at its k-points, surface states and underside included, so they aren't the material's own. Where a molecule has no bound empty level, its LUMO is a state of its box. The dipole is the whole cell's, and is positive where its positive end is on top. Numbers differ from state to state. Positions are those of the reacting atom, its ligands and their bonded neighbours, or of the atoms around a vacancy, with the vacuum along +z.", "each": [{"state": "the starting surface", "formula": "La₂₄Cl₇₂", "bonded_neighbours_Å": {"La22": "8 Cl at 2.87 to 3.00"}, "bonds_that_tie_it_to_the_surface_Å": {"La22": [2.87, 2.87, 2.89, 2.93, 2.95, 2.95, 3.0, 3.0]}, "bader_charges_e": {"La22": 2.14}, "gap_eV": {"r²SCAN+rVV10": 4.34, "HSE06-D3(BJ)": 5.71}, "band_edges_from_the_vacuum_eV": {"r²SCAN+rVV10": {"highest_filled": -8.01, "lowest_empty": -3.68}, "HSE06-D3(BJ)": {"highest_filled": -8.57, "lowest_empty": -2.87}}, "dipole_e_Å": -0.01, "positions_Å": "La22 11.19 1.09 16.20; Cl56 10.42 -1.09 14.37; Cl57 13.23 -1.09 16.48; Cl65 12.98 1.09 13.88; Cl75 10.42 3.28 14.37; Cl76 13.23 3.28 16.48; Cl77 8.31 1.09 15.90; Cl85 10.32 -1.09 17.85; Cl89 10.31 3.28 17.85"}, {"state": "the surface with 1 tfac on its La atom and 1 Cl fewer", "formula": "La₂₄C₅H₄O₂Cl₇₁F₃", "other_starts_relaxed_by_dft_lie_higher_by_eV": [0.01, 0.05, 0.07], "bonded_neighbours_Å": {"La22": "O105 2.29, Cl77 2.90, Cl76 2.92, Cl75 2.94, Cl65 2.94, Cl88 2.95, Cl56 2.96, Cl57 3.06"}, "bonds_that_tie_it_to_the_surface_Å": {"La22": [2.9, 2.92, 2.94, 2.94, 2.95, 2.96, 3.06]}, "ligands'_bonds_to_metal_atoms_Å": ["tfac: O96–La14 2.32, O105–La22 2.29"], "rise_from_its_starting_place_Å": 0.02, "bader_charges_e": {"La22": 2.17, "O96": -1.25, "O105": -1.26, "sum over the ligands": -0.7}, "gap_eV": {"r²SCAN+rVV10": 3.45, "HSE06-D3(BJ)": 4.29}, "band_edges_from_the_vacuum_eV": {"r²SCAN+rVV10": {"highest_filled": -7.16, "lowest_empty": -3.7}, "HSE06-D3(BJ)": {"highest_filled": -7.6, "lowest_empty": -3.31}}, "dipole_e_Å": 0.46, "positions_Å": "La14 11.21 -3.44 16.28; La22 11.19 1.25 16.22; Cl56 10.37 -1.10 14.63; Cl57 13.15 -1.09 16.49; Cl65 12.95 1.11 13.86; Cl75 10.41 3.36 14.33; Cl76 13.21 3.35 16.48; Cl77 8.31 1.13 15.97; Cl88 10.25 3.53 17.83; O96 11.02 -2.46 18.37; C97 11.45 -2.22 19.54; C98 11.81 -3.49 20.33; F99 12.46 -3.23 21.47; F100 12.59 -4.28 19.58; F101 10.70 -4.17 20.64; C102 11.64 -1.00 20.15; C103 11.48 0.26 19.54; C104 11.83 1.49 20.30; O105 11.08 0.40 18.35; H106 12.01 -1.01 21.17; H107 12.13 1.28 21.32; H108 10.97 2.17 20.30; H109 12.63 2.02 19.78"}, {"state": "Htfac", "formula": "C₅H₅O₂F₃", "bonded_neighbours_Å": {"H1": "O11 1.02"}, "bader_charges_e": {"H1": 0.65, "O11": -1.19}}, {"state": "HCl", "formula": "HCl", "bonded_neighbours_Å": {"H1": "Cl2 1.28"}, "bader_charges_e": {"H1": 0.29, "Cl2": -0.29}}, {"state": "the surface without its La atom and 3 Cl", "formula": "La₂₃Cl₆₉", "other_starts_relaxed_by_dft_lie_higher_by_eV": [0.01, 0.19, 0.56], "bonded_neighbours_Å": {"Cl55": "La13 2.77, La14 2.88", "Cl73": "La21 2.77, La20 2.88", "Cl63": "La17 2.80, La16 2.80", "Cl85": "La20 2.76, La16 2.98", "Cl81": "La14 2.76, La17 2.98", "La14": "Cl81 2.76, Cl54 2.85, Cl55 2.88, Cl59 2.89, Cl82 2.90, Cl56 2.90, Cl76 2.94", "La20": "Cl85 2.76, Cl61 2.85, Cl73 2.88, Cl84 2.89, Cl68 2.89, Cl70 2.90, Cl69 2.93", "La16": "9 Cl at 2.80 to 3.09"}, "gap_eV": {"r²SCAN+rVV10": 4.16, "HSE06-D3(BJ)": 5.48}, "dipole_e_Å": 0.16, "positions_Å": "La14 18.58 9.74 15.98; La16 22.20 16.32 14.21; La20 18.58 18.67 15.98; Cl55 17.50 12.23 15.02; Cl63 20.38 14.20 14.05; Cl73 17.50 16.18 15.02; Cl81 20.50 11.62 16.61; Cl85 20.50 16.79 16.61"}, {"state": "LaCl₂(tfac)", "formula": "LaC₅H₄O₂Cl₂F₃", "bonded_neighbours_Å": {"La1": "O13 2.34, O4 2.35, Cl3 2.61, Cl2 2.61"}, "bader_charges_e": {"La1": 2.16, "Cl2": -0.72, "Cl3": -0.72, "O4": -1.24, "O13": -1.25}, "homo_lumo_gap_eV": {"r²SCAN+rVV10": 3.45, "HSE06-D3(BJ)": 4.3}, "positions_Å": "La1 10.48 11.84 9.05; Cl2 11.37 13.50 10.86; Cl3 10.45 12.47 6.52; O4 8.69 10.48 9.74; C5 8.58 9.25 10.04; C6 7.14 8.86 10.43; F7 7.02 7.56 10.75; F8 6.31 9.12 9.42; F9 6.75 9.58 11.49; C10 9.57 8.28 10.06; C11 10.91 8.54 9.72; C12 11.91 7.44 9.76; O13 11.34 9.68 9.37; H14 9.29 7.28 10.34; H15 12.37 7.33 8.78; H16 11.48 6.49 10.06; H17 12.71 7.71 10.45"}, {"state": "LaCl₃", "formula": "LaCl₃", "bonded_neighbours_Å": {"La1": "Cl3 2.58, Cl4 2.58, Cl2 2.58"}, "bader_charges_e": {"La1": 2.07, "Cl4": -0.69}}]}, "run_times": ["r²SCAN+rVV10 relaxation in our DFT code, with the learned potential PET-MAD choosing the steps, 13 runs (92 to 109 atoms): 38 to 237 s each on 16 vCPUs (AMD EPYC, Intel Xeon).", "r²SCAN+rVV10 single point in our DFT code, with a search for lower electronic states, 13 runs (92 to 109 atoms): 76 to 277 s each on 16 vCPUs (AMD EPYC).", "search for low forms with the learned potential PET-MAD and D3(BJ), 5 runs (92 to 109 atoms): 737 to 2,035 s each on 16 vCPUs (AMD EPYC, Intel Xeon).", "search for low forms with the learned potential PET-MAD and D3(BJ) (96 atoms): 1,406 s on 32 vCPUs (AMD EPYC).", "rev-vdW-DF2 single point in our DFT code, with a search for lower electronic states, 4 runs (92 to 109 atoms): 58 to 201 s each on 16 vCPUs (AMD EPYC, AMD EPYC 9755).", "RPBE single point in our DFT code, with a search for lower electronic states, 4 runs (92 to 109 atoms): 40 to 172 s each on 16 vCPUs (AMD EPYC, AMD EPYC 9755).", "HSE06-D3(BJ) single point in our DFT code, with a search for lower electronic states, 3 runs (92 to 96 atoms): 18 to 22 s each on one H200.", "ωB97M-V single point in our DFT code, with a search for lower electronic states, 2 runs (96 to 109 atoms): 46 to 70 s each on one H100.", "HSE06-D3(BJ) single point in our DFT code, with a search for lower electronic states (109 atoms): 22 s on one H100.", "search for a molecule's low forms with the learned potential OrbMol-v2, 4 runs (2 to 17 atoms): 9 to 101 s each on 8 vCPUs (AMD EPYC).", "r²SCAN+rVV10 relaxation of a molecule in our DFT code, with the learned potential OrbMol-v2 choosing the steps, 4 runs (2 to 17 atoms): 13 to 55 s each on 16 vCPUs (AMD EPYC).", "r²SCAN+rVV10 single point of a molecule in our DFT code, with a search for lower electronic states, 2 runs (15 to 17 atoms): 43 to 105 s each on 16 vCPUs (AMD EPYC, Intel Xeon).", "rev-vdW-DF2 single point of a molecule in our DFT code, with a search for lower electronic states, 2 runs (15 to 17 atoms): 20 to 79 s each on 16 vCPUs (AMD EPYC, Intel Xeon).", "RPBE single point of a molecule in our DFT code, with a search for lower electronic states, 2 runs (15 to 17 atoms): 10 to 30 s each on 16 vCPUs (AMD EPYC).", "HSE06-D3(BJ) single point of a molecule in our DFT code, with a search for lower electronic states (15 atoms): 19 s on one H200.", "ωB97M-V single point of a molecule in our DFT code, with a search for lower electronic states (15 atoms): 22 s on one H200.", "r²SCAN+rVV10 single point of a molecule in our DFT code, with a search for lower electronic states, 2 runs (2 to 4 atoms): 37 to 38 s each on 8 vCPUs (AMD EPYC).", "rev-vdW-DF2 single point of a molecule in our DFT code, with a search for lower electronic states, 2 runs (2 to 4 atoms): 21 to 26 s each on 8 vCPUs (AMD EPYC).", "RPBE single point of a molecule in our DFT code, with a search for lower electronic states, 2 runs (2 to 4 atoms): 9 to 13 s each on 8 vCPUs (AMD EPYC).", "HSE06-D3(BJ) single point of a molecule in our DFT code, with a search for lower electronic states, 2 runs (2 to 4 atoms): 17 to 31 s each on 8 vCPUs (AMD EPYC).", "ωB97M-V single point of a molecule in our DFT code, with a search for lower electronic states, 2 runs (2 to 4 atoms): 60 to 78 s each on 8 vCPUs (AMD EPYC).", "ωB97M-V single point in our DFT code, with a search for lower electronic states, 2 runs (92 atoms): 45 to 48 s each on one H200.", "HSE06-D3(BJ) single point of a molecule in our DFT code, with a search for lower electronic states (17 atoms): 126 s on 16 vCPUs (AMD EPYC 9755).", "ωB97M-V single point of a molecule in our DFT code, with a search for lower electronic states (17 atoms): 38 s on one H100.", "r²SCAN+rVV10 single point of the bulk crystal in our DFT code, with a search for lower electronic states (8 atoms): 7 s on 16 vCPUs (AMD EPYC).", "rev-vdW-DF2 single point of the bulk crystal in our DFT code, with a search for lower electronic states (8 atoms): 5 s on 16 vCPUs (AMD EPYC).", "RPBE single point of the bulk crystal in our DFT code, with a search for lower electronic states (8 atoms): 5 s on 16 vCPUs (AMD EPYC).", "HSE06-D3(BJ) single point of the bulk crystal in our DFT code, with a search for lower electronic states (8 atoms): 97 s on 16 vCPUs (AMD EPYC).", "ωB97M-V single point of the bulk crystal in our DFT code, with a search for lower electronic states (8 atoms): 18 s on one H200."]}